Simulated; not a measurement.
{"formula": "La3PtIn11", "space_group": "P4/mmm", "property": "optical response and colour of a metal", "method": {"name": "r²SCAN", "program": "dft", "known_error": "In our tests on 21 metals, its reflectance near 633 nm missed the measured one by 4 percentage points in the median, but by 19 to 28 in copper, TiN and AuAl₂, and in an earlier test by 38 in VN."}, "notes": ["The spectrum is that of independent particles, without local fields or spin–orbit coupling. The free electrons' damping isn't calculated, but taken as 0.1 eV. The transitions between bands are smeared by 0.1 eV, and their lifetimes, which would smooth peaks and dips, are left out.", "A reflectance is a flat surface's at normal incidence, and the colour is that of its mirror reflection in daylight. They and ε are means over polarisations. The film is free-standing and has that mean ε, and the sunlight is AM1.5G. The sphere is far smaller than the wavelength, and a value for a range is a mean over photon energy. The dip is the lowest clear local minimum from 390 to 750 nm, and its place is only rough.", "r²SCAN misplaces the f levels of La, so the transitions from or to them are unreliable.", "The lowest plasmon is taken as the first energy at which ε₁ rises through zero with an ε₂ under 2, or under 5 if that zero is sharp. The strongest peak of energy loss can lie far higher. Over 8 eV ε₁ often grazes zero, so the plasmon can be many eV wide, and another zero could have counted. Its energy hasn't been tested against measurement."], "structure": {"cell": {"a": 4.766, "c": 17.108}, "sites": [["La", "1a", 0, 0, 0], ["La", "2g", 0, 0, 0.2782], ["Pt", "1b", 0, 0, 0.5], ["In", "1c", 0.5, 0.5, 0], ["In", "2h", 0.5, 0.5, 0.2798], ["In", "4i", 0, 0.5, 0.1382], ["In", "4i", 0, 0.5, 0.4126]], "relaxed_in": "r²SCAN", "starting_structure": "a guess, made by putting other elements into another crystal's structure, and relaxing or resizing it with learned potentials"}, "values": {"unscreened_plasma_energy_of_free_electrons_eV": 4.42, "least_unscreened_plasma_energy_over_polarisations_eV": 2.87, "polarisation_of_plasmon_and_onset": "across c", "lowest_plasmon_eV": 11.85, "interband_onset_eV": null, "reflectance_percent": {"450 nm": 63, "550 nm": 70, "633 nm": 71, "650 nm": 70}, "permittivity_at_633_nm": {"ε1": -16, "ε2": 27}, "dip_in_reflectance": {"wavelength_nm": 740, "reflectance_percent": 67}, "interband_ε2": {"0.5 eV": 78, "0.75 eV": 57, "1 eV": 44, "1.25 eV": 39, "1.5 eV": 32, "2 eV": 25, "3 eV": 9.0, "5 eV": 7.7}, "plasmonic_quality_−ε1/ε2_at_633_nm": 0.59, "colour_CIELAB": {"L*": 87, "a*": -2, "b*": 6, "C*": 6}, "sunlight_absorbed_by_an_opaque_piece_percent": 31, "daylight_through_a_10_nm_film_percent": 21, "width_of_hyperbolic_range_eV": 0.0, "absorption_of_a_small_sphere_in_water_um2_per_um3": {"400 to 700 nm": 17, "700 to 1350 nm": 3.8}, "mean_interband_ε2_from_800_to_2500_nm": 48}, "ground_state": {"method": "r²SCAN", "program": "dft", "energy_above_hull_meV_per_atom": 2, "magnetic_order": "none"}, "notes_on_the_results": {"notes": ["The free electrons' plasma energy is 4.42 eV (5.0 across c and 2.9 along c). The plasmon is given for light polarised across c, where the crystal conducts best. With the transitions between bands, the lowest plasmon lies at 11.85 eV, where that polarisation's ε₁ rises through zero and ε₂, with the free electrons' part, is 0.34.", "For light polarised across c, the ε₂ of the transitions between bands is already over 1 at 0.3 eV, the lowest energy that is looked at, so no onset is given. A clear window, in which it stays under 1 just above the plasmon, is looked for only where the plasmon lies under 5 eV.", "The absorption of a small sphere of it in water has no strong, clear peak between 0.5 and 5 eV, but rises to 69 μm² per μm³ by 5 eV. The sphere's plasmon needs ε₁ near −3.5 and a small ε₂.", "From 0.56 eV to 0.68 eV, ε₁ is negative for one polarisation and positive for another. But to count as hyperbolic it has to be larger in size than ε₂ in both, and no such range is 0.05 eV wide. Within that stretch it comes nearest at 0.63 eV, where ε is −63 + 63i across c and 0.75 + 91i along c."]}, "run_times": {"this_property": ["r²SCAN single point with independent-particle optics (15 atoms, 243 k-points, 248 bands, k·p interpolation between the k-points): 4.0 min on 4 vCPUs (AMD EPYC)."]}}